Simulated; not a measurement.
{"material": "amorphous Si₄₅Y₃₅B₂₀ oxynitride with 50% N", "nominal_atomic_percent": {"B": 8.4, "N": 28.99, "O": 28.99, "Si": 18.91, "Y": 14.71}, "how_its_cells_were_made": "The learned potential PET-MAD-S 1.6 cooled 6 melts of about 100 atoms (starting temperature 3900 to 4400 K) at 110 to 120 K/ps, with its pressure corrected to DFT's, to 45% of their starting temperature, and then to 300 K in a few ps. VASP, in r²SCAN+rVV10 without spin, then relaxed each glass's atoms and volume at 0 K. Springs kept the hot anions from pairing. So fast a quench leaves more disorder than a real glass has, and the composition may really crystallise or unmix.", "cell": "Number 5 of 6. One cell's values scatter about the glass's.", "atoms_in_the_cell": {"B": 9, "N": 29, "O": 29, "Si": 19, "Y": 14}, "structure": {"method": "A learned potential's quench, last relaxed in r²SCAN+rVV10 by our DFT code.", "cubic_cell_side_angstrom": 10.667, "positions_angstrom": {"B": [[3.77, 6.32, 2.16], [3.67, 1.48, 7.85], [7.51, 0.56, 3.23], [5.77, 7.67, 0.08], [8.67, 1.35, 5.26], [5.91, 1.14, 8.95], [9.41, 4.49, 7.68], [0.41, 2.69, 10.58], [8.58, 6.49, 1.5]], "N": [[3.76, 2.87, 7.62], [7.5, 1.48, 6.04], [3.52, 5.52, 0.98], [6.52, 1.52, 3.31], [3.67, 8.67, 7.4], [0.12, 7.71, 8.83], [4.57, 0.67, 8.62], [9.35, 6.23, 0.42], [6.45, 2.39, 8.39], [5.72, 4.01, 2.74], [1.23, 3.04, 1.06], [7.24, 5.77, 4.39], [5.17, 6.77, 2.57], [9.1, 7.64, 5.41], [8.15, 10.48, 1.99], [2.65, 6.57, 3.02], [10.54, 9.67, 6.76], [5.64, 4.82, 7.03], [4.19, 2.85, 4.8], [8.36, 3.94, 6.81], [6.02, 6.35, 10.29], [8.6, 7.54, 2.51], [9.0, 5.51, 8.58], [4.09, 8.18, 4.72], [3.42, 5.84, 8.91], [2.5, 9.9, 9.69], [8.53, 0.26, 4.28], [1.14, 0.13, 1.13], [1.08, 1.87, 9.5]], "O": [[2.24, 9.27, 3.25], [9.74, 3.01, 10.53], [2.37, 1.51, 3.07], [1.48, 4.14, 3.48], [5.31, 10.35, 5.72], [6.54, 0.39, 9.89], [10.3, 1.5, 2.7], [9.87, 1.96, 5.4], [1.3, 7.75, 5.19], [5.09, 4.0, 9.78], [7.62, 5.48, 1.78], [4.66, 1.82, 1.54], [10.52, 9.45, 3.06], [9.0, 1.59, 8.26], [2.54, 4.8, 6.27], [10.38, 10.3, 9.46], [6.08, 7.97, 6.5], [0.06, 4.09, 7.49], [4.55, 8.29, 10.54], [4.63, 9.63, 2.44], [0.87, 5.56, 10.04], [8.35, 9.05, 8.14], [7.22, 2.63, 0.81], [9.97, 5.62, 3.72], [1.15, 7.99, 1.14], [1.67, 2.48, 5.96], [2.67, 0.62, 7.35], [6.7, 8.55, 0.79], [6.67, 8.83, 3.58]], "Si": [[6.1, 2.53, 1.98], [5.12, 8.31, 3.29], [5.26, 3.64, 8.16], [10.57, 8.35, 5.75], [8.72, 6.64, 4.03], [9.96, 9.08, 8.34], [3.1, 3.26, 5.98], [7.89, 2.4, 7.4], [6.38, 5.56, 2.9], [7.57, 8.82, 2.14], [3.36, 10.04, 8.26], [4.51, 5.52, 10.21], [2.52, 7.86, 4.06], [9.59, 0.07, 2.98], [10.13, 6.35, 9.59], [1.15, 9.32, 2.03], [1.2, 0.25, 10.08], [4.75, 8.9, 6.14], [1.15, 1.66, 2.03]], "Y": [[4.26, 0.72, 3.93], [7.6, 9.67, 6.16], [3.97, 6.31, 6.88], [7.67, 4.64, 10.39], [0.35, 1.27, 7.23], [7.46, 6.17, 6.87], [2.27, 7.54, 9.93], [4.64, 10.41, 0.37], [1.9, 4.15, 8.71], [6.36, 3.43, 4.99], [0.81, 5.49, 1.86], [8.56, 1.12, 10.41], [0.2, 4.0, 5.11], [3.34, 3.58, 2.58]]}}, "density": {"method": "The volume that VASP's r²SCAN+rVV10 gave after the learned potential's quench.", "known_error": "It was 4% from the measured density (root mean square) in 45 oxide glasses and dense films.", "g_per_cm3": 3.76}, "thermal_conductivity": {"method": "Calculated by the harmonic theory of Allen and Feldman, in r²SCAN+rVV10 without spin, by our plane-wave PAW DFT code. That relaxed the cell's atoms again at its volume, to 0.003 eV/Å, and found its force constants by perturbation theory, at 500 eV and Γ. They were interpolated to 4×4×4 wavevectors, with the long-ranged forces of the Born charges. A mode's diffusivity sums its couplings to the others by the heat flux, and we gave that sum's delta function a Gaussian's standard deviation of 1.5 meV, which is four spacings of the lower half of the modes. The modes have Bose–Einstein statistics, and the structure is frozen at every temperature. Anharmonicity, the long free paths of sound waves, any electrons' heat and a film's interfaces are left out.", "known_error": "It usually reads low, and it failed its check on films. For about 55 bulk oxide glasses at room temperature, it gave a median 0.8 of the measured value, and 0.65 to 1.1 for eight in ten. About a quarter of those were measured as diffusivities, which we multiplied by our own heat capacities. For 19 oxide and nitride films the median was 0.8 too, but that range was 0.5 to 1.6, and it predicted the changes between one laboratory's films no better than assuming none. In–Zn and In–Ga–Zn oxides read 0.45 to 0.75, and no oxide of Hf or Zr could be checked. Other temperatures are nearly unchecked, and the cold values can be much lower still, as Si₃N₄'s was at 100 K.", "at_300_k_w_per_m_k": 0.838, "along_x_y_and_z_at_300_k_w_per_m_k": [0.847, 0.817, 0.851], "by_temperature_w_per_m_k": {"100 K": 0.413, "150 K": 0.578, "200 K": 0.694, "250 K": 0.777, "300 K": 0.838, "400 K": 0.919, "500 K": 0.969, "600 K": 1.0}}, "dielectric_response": {"method": "Perturbation theory in r²SCAN+rVV10 by our DFT code, on a shifted 2×2×2 mesh, with the ions' part from the harmonic modes at Γ. One soft mode can dominate that part in a cell.", "known_error": "These weren't themselves checked against measurements. In 356 oxide cells both constants were a median 2% above those of a method in VASP, whose static constant erred by about 25% against measured oxides. That one was 1.6 to 1.8 times too high for five of nine films with much La or Zr, and only 0.4 to 0.6 of the four highest measured constants, those of Nb₂O₅, SrTa₂O₆, LaLuO₃ and a bismuth borate.", "electronic_dielectric_constant": 3.83, "static_dielectric_constant": 12.1, "mean_born_charges_e": {"B": 2.02, "N": -2.42, "O": -2.11, "Si": 3.21, "Y": 3.73}}, "run_times": ["r²SCAN+rVV10 relaxation, perturbation theory with a field and Allen–Feldman sums in our DFT code (100 atoms): 420 s on 16 vCPUs (AMD EPYC)."]}